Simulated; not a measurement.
{"formula": "Li(H2Se)(SeH)", "space_group": "C2/m", "property": "electric field gradients and quadrupole couplings", "method": {"name": "r²SCAN+rVV10", "program": "dft", "known_error": "In our tests on 74 crystals, 83 quadrupole couplings of various elements lay typically 10% from the measured ones, and within 25% four times in five, though small ones can be far off."}, "notes": ["The gradients are for atoms at rest. Vzz is the tensor's principal value of largest size. A coupling is the size of eQVzz/h, for the isotope's tabulated quadrupole moment Q (Stone, IAEA, INDC(NDS)-0833, 2021). A site's number counts its element's sites in the structure's order.", "Our tests had no ²H.", "The remaining notes are on the crystal's structure and ground state.", "The gap in r²SCAN+rVV10 is typically 20 to 30% too narrow, by our tests."], "caution": "Some of these results are doubtful; see the notes after them.", "values": {"sites": {"Li": {"Vzz_1e21_V_per_m2": 0.053, "asymmetry": 0.88, "Vzz_axis": "along c", "isotope": "7Li", "quadrupole_coupling_size_MHz": 0.051, "highest_NQR_line_MHz": 0.029}, "H1": {"Vzz_1e21_V_per_m2": 1.77, "asymmetry": 0.01, "isotope": "2H", "quadrupole_coupling_size_MHz": 0.123, "highest_NQR_line_MHz": 0.092}, "H2": {"Vzz_1e21_V_per_m2": 1.16, "asymmetry": 0.11, "isotope": "2H", "quadrupole_coupling_size_MHz": 0.08, "highest_NQR_line_MHz": 0.062}, "Se1": {"Vzz_1e21_V_per_m2": -35.5, "asymmetry": 0.57}, "Se2": {"Vzz_1e21_V_per_m2": 39.1, "asymmetry": 0.01}}}, "structure": {"cell": {"a": 9.843, "b": 11.05, "c": 4.474, "beta": 109.57}, "sites": [["Li", "4g", 0, 0.1377, 0], ["H", "4i", 0.2627, 0, 0.8948], ["H", "8j", 0.1169, 0.3451, 0.6082], ["Se", "4h", 0, 0.2505, 0.5], ["Se", "4i", 0.2217, 0, 0.1816]], "relaxed_in": "r²SCAN+rVV10", "starting_structure": "a calculated one, made by putting other elements into a structure from the Materials Project or the Crystallography Open Database and relaxing it with the learned potential PET-OMat"}, "ground_state": {"method": "r²SCAN+rVV10", "program": "dft", "energy_above_hull_meV_per_atom": 39, "magnetic_order": "none"}, "notes_on_the_results": {"notes": ["Where the asymmetry is near 1, Vzz's sign and axis say little."]}, "run_times": {"this_property": ["r²SCAN+rVV10 single point with electric field gradients (12 atoms, 200 k-points): 9 s on 16 vCPUs (Intel Xeon)."]}}